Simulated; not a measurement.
{"formula": "Sr5InAl5", "space_group": "P-6m2", "property": "electric field gradients and quadrupole couplings", "method": {"name": "r²SCAN", "program": "dft", "known_error": "In our tests on 74 crystals, 83 quadrupole couplings of various elements lay typically 10% from the measured ones, and within 25% four times in five, though small ones can be far off."}, "notes": ["The gradients are for atoms at rest. Vzz is the tensor's principal value of largest size. A coupling is the size of eQVzz/h, for the isotope's tabulated quadrupole moment Q (Stone, IAEA, INDC(NDS)-0833, 2021). A site's number counts its element's sites in the structure's order.", "Spin–orbit coupling is left out, which can move the gradients at and beside In. In our tests it moved some heavy elements' by next to nothing, and Bi's in Bi₂Se₃ by over half."], "caution": "Some of these results are doubtful; see the notes after them.", "values": {"sites": {"Sr1": {"Vzz_1e21_V_per_m2": -2.49, "asymmetry": 0.0, "isotope": "87Sr", "quadrupole_coupling_size_MHz": 18.4, "highest_NQR_line_MHz": 3.06}, "Sr2": {"Vzz_1e21_V_per_m2": 0.15, "asymmetry": 0.0, "isotope": "87Sr", "quadrupole_coupling_size_MHz": 1.1, "highest_NQR_line_MHz": 0.184}, "Sr3": {"Vzz_1e21_V_per_m2": -1.12, "asymmetry": 0.0, "isotope": "87Sr", "quadrupole_coupling_size_MHz": 8.28, "highest_NQR_line_MHz": 1.38}, "In": {"Vzz_1e21_V_per_m2": 4.29, "asymmetry": 0.0, "isotope": "115In", "quadrupole_coupling_size_MHz": 80.1, "highest_NQR_line_MHz": 13.4}, "Al1": {"Vzz_1e21_V_per_m2": -0.7, "asymmetry": 0.0, "Vzz_axis": "along c", "isotope": "27Al", "quadrupole_coupling_size_MHz": 2.49, "highest_NQR_line_MHz": 0.748}, "Al2": {"Vzz_1e21_V_per_m2": -0.84, "asymmetry": 0.83, "Vzz_axis": "along c", "isotope": "27Al", "quadrupole_coupling_size_MHz": 2.96, "highest_NQR_line_MHz": 0.805}}}, "structure": {"cell": {"a": 5.864, "c": 10.813}, "sites": [["Sr", "1a", 0, 0, 0], ["Sr", "2h", "1/3", "2/3", 0.3283], ["Sr", "2i", "2/3", "1/3", 0.1945], ["In", "1c", "1/3", "2/3", 0], ["Al", "2g", 0, 0, 0.3085], ["Al", "3k", 0.827, 0.173, 0.5]], "relaxed_in": "r²SCAN", "starting_structure": "a calculated one, made by putting other elements into a structure from the Materials Project or the Crystallography Open Database and relaxing it with the learned potential PET-OMat"}, "ground_state": {"method": "r²SCAN", "program": "dft", "energy_above_hull_meV_per_atom": 0, "magnetic_order": "none"}, "notes_on_the_results": {"notes": ["By Löwdin's projections, Al1's p orbital along the axis of Vzz holds 0.79 electrons, and the two across it 0.75 each on average; Al2's p orbital along the axis of Vzz holds 0.78 electrons, and the two across it 0.72 each on average. These counts move charge from anions to cations, so they compare only between sites with like neighbours, and to about 0.03 electron. In our tests an imbalance of under 0.2 electron followed the gradient poorly.", "At Sr1, Sr2, Sr3 and In, a coarser mesh of k-points may change the gradient by up to a quarter, or by 0.04 × 10²¹ V/m² where it is small.", "Where the asymmetry is near 1, Vzz's sign and axis say little."]}, "run_times": {"this_property": ["r²SCAN single point with electric field gradients (11 atoms, 726 k-points): 16 s on 16 vCPUs (AMD EPYC).", "r²SCAN single point with electric field gradients (11 atoms, 405 k-points): 22 s on 4 vCPUs (AMD EPYC).", "r²SCAN single point (11 atoms, 405 k-points): 28 s on 4 vCPUs (AMD EPYC).", "Together these used 7.6 vCPU-minutes."]}}